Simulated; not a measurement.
{"formula": "PdTeSe2", "space_group": "P2/c", "property": "plasma frequency and Fermi velocity", "method": {"name": "r²SCAN", "program": "The DFT code and BoltzTraP2 26.3.1", "known_error": "In our tests on 28 metals, its plasma frequencies missed the measured ones by 13% in the median and were mostly too high, most of all in the magnets Fe and FeSn, at 1.7 and 2.6 times the measured."}, "notes": ["BoltzTraP2 interpolated the bands from 2126 irreducible k-points. The sums over the Fermi surface are at 300 K, without spin–orbit coupling. The plasma frequency is Drude's, unscreened. All electrons are taken to have one mean free path λ, which isn't calculated. Correlations that make electrons heavier are left out."], "structure": {"cell": {"a": 7.877, "b": 3.913, "c": 6.32, "beta": 90.76}, "sites": [["Pd", "2e", 0, 0.2574, 0.25], ["Te", "2b", 0.5, 0.5, 0], ["Se", "4g", 0.1665, 0.2514, 0.9157]], "relaxed_in": "r²SCAN", "starting_structure": "a calculated one from the Alexandria database"}, "values": {"plasma_frequency_eV": 4.49, "rms_fermi_velocity_1e5_m_per_s": 6.06, "resistivity_times_mean_free_path_1e-16_ohm_m2": 16.3, "lowest_plasma_frequency_eV": 3.47, "highest_plasma_frequency_eV": 5.56, "resistivity_times_mean_free_path_along_best_axis_1e-16_ohm_m2": 11.8, "resistivity_times_mean_free_path_along_worst_axis_1e-16_ohm_m2": 22.0}, "ground_state": {"method": "r²SCAN", "program": "dft", "energy_above_hull_meV_per_atom": 94, "magnetic_order": "none"}, "notes_on_the_results": {"notes": ["The plasma frequency is 5.56 eV at 21° from [101], 4.20 at 9° from [10−1] and 3.47 along b, with a root mean square of 4.49. On their own k-mesh, these sums have 0.51 states per eV and atom at the Fermi level.", "The resistivity times λ is 11.8 × 10⁻¹⁶ Ω m² at 9° from [101], 18.7 at 3° from [10−1] and 22.0 along b, with a harmonic mean of 16.3."]}, "run_times": {"this_property": ["r²SCAN single point with band energies, 8 runs (8 atoms, 240 k-points): from 11 s (bands at 280 k-points) to 56 s (bands at 1,063 k-points) on 16 vCPUs, summing to 3.1 min.", "BoltzTraP2, band interpolation and Boltzmann transport, 4 runs (8 atoms, 5 bands): from 6 s (112 irreducible k-points) to 27 s (2,126 irreducible k-points) on 4 vCPUs (AMD EPYC), summing to 51 s.", "Together these used 54 vCPU-minutes."]}}